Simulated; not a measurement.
{"formula": "LaY2Cu6", "space_group": "P6/mmm", "property": "plasma frequency and Fermi velocity", "method": {"name": "r²SCAN", "program": "The DFT code and BoltzTraP2 26.3.1", "known_error": "In our tests on 28 metals, its plasma frequencies missed the measured ones by 13% in the median and were mostly too high, most of all in the magnets Fe and FeSn, at 1.7 and 2.6 times the measured."}, "notes": ["BoltzTraP2 interpolated the bands from 666 irreducible k-points. The sums over the Fermi surface are at 300 K, without spin–orbit coupling. The plasma frequency is Drude's, unscreened. All electrons are taken to have one mean free path λ, which isn't calculated. Correlations that make electrons heavier are left out."], "values": {"plasma_frequency_eV": 4.93, "rms_fermi_velocity_1e5_m_per_s": 5.27, "resistivity_times_mean_free_path_1e-16_ohm_m2": 11.7, "lowest_plasma_frequency_eV": 4.34, "highest_plasma_frequency_eV": 5.19, "resistivity_times_mean_free_path_along_best_axis_1e-16_ohm_m2": 11.1, "resistivity_times_mean_free_path_along_worst_axis_1e-16_ohm_m2": 13.1}, "structure": {"cell": {"a": 7.338, "c": 3.658}, "sites": [["La", "1a", 0, 0, 0], ["Y", "2c", "1/3", "2/3", 0], ["Cu", "6k", 0.3369, 0, 0.5]], "relaxed_in": "r²SCAN", "starting_structure": "a calculated one from the Alexandria database"}, "ground_state": {"method": "r²SCAN", "program": "dft", "energy_above_hull_meV_per_atom": 16, "magnetic_order": "none"}, "notes_on_the_results": {"notes": ["The plasma frequency is 5.19 eV in the ab plane and 4.34 along c, with a root mean square of 4.93. On their own k-mesh, these sums have 0.63 states per eV and atom at the Fermi level.", "The resistivity times λ is 11.1 × 10⁻¹⁶ Ω m² in the ab plane and 13.1 along c, with a harmonic mean of 11.7."]}, "run_times": {"this_property": ["r²SCAN single point with band energies, 2 runs (9 atoms, 297 k-points): 17 s (bands at 56 k-points) and 22 s (bands at 120 k-points) on 4 vCPUs (AMD EPYC).", "r²SCAN single point with band energies, 5 runs (9 atoms, 297 k-points): from 10 s (bands at 273 k-points) to 19 s (bands at 666 k-points) on 16 vCPUs (AMD EPYC), summing to 78 s.", "BoltzTraP2, band interpolation and Boltzmann transport, 4 runs (9 atoms, 7 bands): from 4 s (56 irreducible k-points) to 12 s (666 irreducible k-points) on 4 vCPUs (AMD EPYC), summing to 27 s.", "Together these used 25 vCPU-minutes."]}}